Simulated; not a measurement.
{"formula": "V5Ir", "space_group": "Cmmm", "property": "a calculation that gave no result", "of": {"calculation": "a search for hops corrected by DFT", "settings": {"ion": "V", "by": "interstitial", "directions": 1}}, "method": {"name": "a search for hops corrected by DFT, for the crystal as relaxed in r²SCAN", "program": "UPET 0.3.1, and the DFT code"}, "structure": {"cell": {"a": 4.297, "b": 12.512, "c": 2.956}, "sites": [["V", "2a", 0, 0, 0], ["V", "4i", 0, 0.3294, 0], ["V", "4j", 0, 0.1658, 0.5], ["Ir", "2c", 0.5, 0, 0.5]], "relaxed_in": "r²SCAN", "starting_structure": "a calculated one from the Alexandria database"}, "ground_state": {"method": "r²SCAN", "program": "dft", "energy_above_hull_meV_per_atom": 40, "magnetic_order": "none"}, "notes_on_the_results": {"notes": ["No barrier is given for interstitial V, since DFT didn't settle the saddle in 10 steps from the learned potential's structure. The search ran in the learned potential PET-MAD, in a supercell of 54 atoms that repeats every 8.9 Å, with the crystal's lattice held. The interstitial is neutral, since the crystal is a metal. As the potential relaxes it in this supercell, without DFT, the interstitial can rest in several forms. Form A is a pair of V atoms 1.94 Å apart that share one V3 site. Form B, which is 0.12 eV higher, is a pair of V atoms 2.15 Å apart that share one V2 site. Form C, which is 0.31 eV higher, is a pair of V atoms 1.93 Å apart that share one V2 site. Form D, which is 0.72 eV higher, is a pair of V atoms 1.99 Å apart that share one V2 site. In r²SCAN, form A is the lowest, and form B is 0.10 eV higher. Energies are counted from the interstitial's lowest form, and the potential's values, in the same supercell, are in brackets. Those values, all of the potential's other figures below and the lengths of the hops come from structures that the potential relaxed and DFT didn't. The interstitial's hop calculated in r²SCAN is one from form A to form B, in which 2 atoms move together, by 0.97 and 0.94 Å, with its saddle at 0.63 eV (0.15). DFT's steps broke off before they had settled the saddle at 0.63 eV, so that energy is only the last step's, and is no result. The potential's own energies, on structures that it relaxed and DFT didn't, give 0.15 eV in this supercell. Taken as they stand, DFT's give a path in the ac plane at 0.63 eV. That figure comes from a run that broke down, so it is no result. In the supercell the potential has 0.15 eV for the saddle that limits its own easiest path, and on the same structures, with no atom moved, a second potential, PET-OMat, has 0.01 eV."]}, "run_times": {"this_calculation": ["The learned potential PET-MAD, relaxations and nudged elastic bands for an interstitial's hops, then single points of the smaller cell in PET-OMat (55 atoms, at least 23 paths, minima and saddles relaxed again with 325 atoms): 34 min on 16 vCPUs (AMD EPYC).", "The learned potential PET-MAD, finite-difference Hessian to precondition DFT's steps, 3 runs (55 atoms): 41 to 46 s each on 4 vCPUs (AMD EPYC), summing to 2.2 min.", "r²SCAN single point, 18 runs (55 atoms, 96 k-points): 54 s to 2.5 min each on 16 vCPUs, summing to 32 min.", "Together these used 18 vCPU-hours."]}}